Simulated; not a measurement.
{"series": "Core levels after adsorption of trimethylsilyl compounds, Me3SiX, on bare GaN(10-10)", "what_changes": "the group X", "about": "These values are gathered from the members' own records, and the series may have further members that aren't given here. A pair of members is compared in the methods that have both. The methods disagree on it if two put it in opposite orders, each by more than any stated margin, and it's otherwise too close to tell if one is within that margin. Signs are counted likewise. A percentage is null where the mean size is within the margin. Agreement between methods doesn't show that they're right.", "quantities": [{"quantity": "Si 2p3/2 binding energy from the clean face's vacuum level, in eV", "methods_and_checks": ["Plane-wave PAW DFT in VASP 6.6.1, as the difference of total energies with and without a core hole, corrected on a surface for the hole's periodic images. Each functional takes the same structure, which r²SCAN+rVV10 in our DFT code relaxed, mostly from a learned potential's proposal. Each element's binding energies are tied to one measured line, so the functionals' agreement on their size shows little, and it's their changes between members that test them. The runs have a frozen core, and on our test molecules r²SCAN's 2p shifts of Al, Si, P and S were on average 6 to 7% larger than all-electron PySCF's, by up to 0.6 eV, and some metals' were off by as large a share or more. A small shift whose initial- and final-state parts nearly cancel can be off by a larger one. A member with unlike atoms of an element gives the sort that its note names. Unless the quantity names an element, that atom can be of another element from one member to the next, as the one that binds comes first. Outside metals each face has its own zero, its vacuum level, so a change of binding energy between faces includes that of their potentials, and spectra wouldn't show it as it stands. Members can differ in their site and coverage, and their own records have the known errors."], "members": [{"member": "SiMe3Cl", "note": "2p3/2 of Si in SiMe3Cl, bonded to 3 C and Cl; its sort is unchecked against measurements", "r²SCAN": 106.79, "HSE06": 106.85, "PBEsol": 106.69}, {"member": "SiMe3(NMe2)", "note": "2p3/2 of Si in SiMe3(NMe2), bonded to N and 3 C; its sort is unchecked against measurements", "r²SCAN": 106.18, "HSE06": 106.2, "PBEsol": 106.12}], "agreement": {"margin": 0.1, "all methods": {"on_each_member's_sign": {"agree": 2, "disagree": 0}, "on_each_pair's_order": {"agree": 1, "disagree": 0}}, "HSE06 against r²SCAN": {"on_each_member's_sign": {"agree": 2, "disagree": 0}, "on_each_pair's_order": {"agree": 1, "disagree": 0}, "mean_difference": 0.04, "mean_absolute_difference_as_percent_of_the_mean_size": 0.0, "mean_absolute_difference_in_changes_between_members_as_percent_of_their_mean_size": 6.6}, "PBEsol against r²SCAN": {"on_each_member's_sign": {"agree": 2, "disagree": 0}, "on_each_pair's_order": {"agree": 1, "disagree": 0}, "mean_difference": -0.08, "mean_absolute_difference_as_percent_of_the_mean_size": 0.1, "mean_absolute_difference_in_changes_between_members_as_percent_of_their_mean_size": 6.6}}}, {"quantity": "shift of the named atom's line from the free molecule's, in eV", "methods_and_checks": ["Plane-wave PAW DFT in VASP 6.6.1, as the difference of total energies with and without a core hole, corrected on a surface for the hole's periodic images. Each functional takes the same structure, which r²SCAN+rVV10 in our DFT code relaxed, mostly from a learned potential's proposal. Each element's binding energies are tied to one measured line, so the functionals' agreement on their size shows little, and it's their changes between members that test them. The runs have a frozen core, and on our test molecules r²SCAN's 2p shifts of Al, Si, P and S were on average 6 to 7% larger than all-electron PySCF's, by up to 0.6 eV, and some metals' were off by as large a share or more. A small shift whose initial- and final-state parts nearly cancel can be off by a larger one. A member with unlike atoms of an element gives the sort that its note names. Unless the quantity names an element, that atom can be of another element from one member to the next, as the one that binds comes first. Outside metals each face has its own zero, its vacuum level, so a change of binding energy between faces includes that of their potentials, and spectra wouldn't show it as it stands. Members can differ in their site and coverage, and their own records have the known errors."], "members": [{"member": "SiMe3Cl", "note": "2p3/2 of Si in SiMe3Cl, bonded to 3 C and Cl; counted from free SiMe3Cl's Si bonded to 3 C and Cl; its sort is unchecked against measurements", "r²SCAN": -0.12, "HSE06": -0.1, "PBEsol": -0.2}, {"member": "SiMe3(NMe2)", "note": "2p3/2 of Si in SiMe3(NMe2), bonded to N and 3 C; counted from free SiMe3(NMe2)'s Si bonded to N and 3 C; its sort is unchecked against measurements", "r²SCAN": 0.32, "HSE06": 0.32, "PBEsol": 0.26}], "agreement": {"margin": 0.1, "all methods": {"on_each_member's_sign": {"agree": 1, "disagree": 0, "too_close_to_tell": 1}, "on_each_pair's_order": {"agree": 1, "disagree": 0}}, "HSE06 against r²SCAN": {"on_each_member's_sign": {"agree": 1, "disagree": 0, "too_close_to_tell": 1}, "on_each_pair's_order": {"agree": 1, "disagree": 0}, "mean_difference": 0.01, "mean_absolute_difference_as_percent_of_the_mean_size": 4.5, "mean_absolute_difference_in_changes_between_members_as_percent_of_their_mean_size": 4.5}, "PBEsol against r²SCAN": {"on_each_member's_sign": {"agree": 2, "disagree": 0}, "on_each_pair's_order": {"agree": 1, "disagree": 0}, "mean_difference": -0.07, "mean_absolute_difference_as_percent_of_the_mean_size": 31.8, "mean_absolute_difference_in_changes_between_members_as_percent_of_their_mean_size": 4.5}}}, {"quantity": "C 1s binding energy from the clean face's vacuum level, in eV", "methods_and_checks": ["Plane-wave PAW DFT in VASP 6.6.1, as the difference of total energies with and without a core hole, corrected on a surface for the hole's periodic images. Each functional takes the same structure, which r²SCAN+rVV10 in our DFT code relaxed, mostly from a learned potential's proposal. Each element's binding energies are tied to one measured line, so the functionals' agreement on their size shows little, and it's their changes between members that test them. The runs have a frozen core, and on our test molecules r²SCAN's 2p shifts of Al, Si, P and S were on average 6 to 7% larger than all-electron PySCF's, by up to 0.6 eV, and some metals' were off by as large a share or more. A small shift whose initial- and final-state parts nearly cancel can be off by a larger one. A member with unlike atoms of an element gives the sort that its note names. Unless the quantity names an element, that atom can be of another element from one member to the next, as the one that binds comes first. Outside metals each face has its own zero, its vacuum level, so a change of binding energy between faces includes that of their potentials, and spectra wouldn't show it as it stands. Members can differ in their site and coverage, and their own records have the known errors."], "members": [{"member": "SiMe3Cl", "note": "1s of C in SiMe3Cl, bonded to 3 H and Si; its sort is unchecked against measurements", "r²SCAN": 289.66, "HSE06": 289.69, "PBEsol": 289.66}, {"member": "SiMe3(NMe2)", "note": "1s of C in SiMe3(NMe2), bonded to 3 H and N; its sort is unchecked against measurements", "r²SCAN": 290.96, "HSE06": 290.98, "PBEsol": 290.87}], "agreement": {"margin": 0.1, "all methods": {"on_each_member's_sign": {"agree": 2, "disagree": 0}, "on_each_pair's_order": {"agree": 1, "disagree": 0}}, "HSE06 against r²SCAN": {"on_each_member's_sign": {"agree": 2, "disagree": 0}, "on_each_pair's_order": {"agree": 1, "disagree": 0}, "mean_difference": 0.025, "mean_absolute_difference_as_percent_of_the_mean_size": 0.0, "mean_absolute_difference_in_changes_between_members_as_percent_of_their_mean_size": 0.8}, "PBEsol against r²SCAN": {"on_each_member's_sign": {"agree": 2, "disagree": 0}, "on_each_pair's_order": {"agree": 1, "disagree": 0}, "mean_difference": -0.045, "mean_absolute_difference_as_percent_of_the_mean_size": 0.0, "mean_absolute_difference_in_changes_between_members_as_percent_of_their_mean_size": 6.9}}}, {"quantity": "shift from the substrate's own line, of a surface atom that the species has changed, in eV", "methods_and_checks": ["Plane-wave PAW DFT in VASP 6.6.1, as the difference of total energies with and without a core hole, corrected on a surface for the hole's periodic images. Each functional takes the same structure, which r²SCAN+rVV10 in our DFT code relaxed, mostly from a learned potential's proposal. Each element's binding energies are tied to one measured line, so the functionals' agreement on their size shows little, and it's their changes between members that test them. The runs have a frozen core, and on our test molecules r²SCAN's 2p shifts of Al, Si, P and S were on average 6 to 7% larger than all-electron PySCF's, by up to 0.6 eV, and some metals' were off by as large a share or more. A small shift whose initial- and final-state parts nearly cancel can be off by a larger one. A member with unlike atoms of an element gives the sort that its note names. Unless the quantity names an element, that atom can be of another element from one member to the next, as the one that binds comes first. Outside metals each face has its own zero, its vacuum level, so a change of binding energy between faces includes that of their potentials, and spectra wouldn't show it as it stands. Members can differ in their site and coverage, and their own records have the known errors."], "members": [{"member": "SiMe3Cl", "note": "2p3/2 of surface Ga bonded to 3 N, and to Cl of the species; its sort is unchecked against measurements", "r²SCAN": 0.58, "HSE06": 0.63, "PBEsol": 0.52}, {"member": "SiMe3(NMe2)", "note": "2p3/2 of surface Ga bonded to 3 N, and to N of the species; its sort is unchecked against measurements", "r²SCAN": 0.27, "HSE06": 0.32, "PBEsol": 0.23}], "agreement": {"margin": 0.1, "all methods": {"on_each_member's_sign": {"agree": 2, "disagree": 0}, "on_each_pair's_order": {"agree": 1, "disagree": 0}}, "HSE06 against r²SCAN": {"on_each_member's_sign": {"agree": 2, "disagree": 0}, "on_each_pair's_order": {"agree": 1, "disagree": 0}, "mean_difference": 0.05, "mean_absolute_difference_as_percent_of_the_mean_size": 11.8, "mean_absolute_difference_in_changes_between_members_as_percent_of_their_mean_size": 0.0}, "PBEsol against r²SCAN": {"on_each_member's_sign": {"agree": 2, "disagree": 0}, "on_each_pair's_order": {"agree": 1, "disagree": 0}, "mean_difference": -0.05, "mean_absolute_difference_as_percent_of_the_mean_size": 11.8, "mean_absolute_difference_in_changes_between_members_as_percent_of_their_mean_size": 6.5}}}]}